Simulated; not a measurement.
{"formula": "ReN2", "space_group": "P2_1/c", "property": "electric field gradients and quadrupole couplings", "method": {"name": "r²SCAN", "program": "dft", "known_error": "In our tests on 74 crystals, 83 quadrupole couplings of various elements lay typically 10% from the measured ones, and within 25% four times in five, though small ones can be far off."}, "notes": ["The gradients are for atoms at rest. Vzz is the tensor's principal value of largest size. A coupling is the size of eQVzz/h, for the isotope's tabulated quadrupole moment Q (Stone, IAEA, INDC(NDS)-0833, 2021). A site's number counts its element's sites in the structure's order. The gradients are calculated with harder PAW data than usual, which can change the gradients at elements other than Re by about a tenth.", "Spin–orbit coupling is left out, which can move the gradients at and beside Re. In our tests it moved some heavy elements' by next to nothing, and Bi's in Bi₂Se₃ by over half."], "caution": "Some of these results are doubtful; see the notes after them.", "structure": {"cell": {"a": 3.622, "b": 6.421, "c": 4.962, "beta": 111.47}, "sites": [["Re", "4e", 0.1459, 0.1602, 0.3006], ["N", "4e", 0.2446, 0.6403, 0.9833], ["N", "4e", 0.3106, 0.0374, 0.9701]], "relaxed_in": "r²SCAN", "starting_structure": "a calculated one from the Open Quantum Materials Database"}, "values": {"sites": {"Re": {"Vzz_1e21_V_per_m2": 11.6, "asymmetry": 0.41, "Vzz_axis": "towards a neighbouring N", "isotope": "187Re", "quadrupole_coupling_size_MHz": 545, "highest_NQR_line_MHz": 158}, "N1": {"Vzz_1e21_V_per_m2": -2.51, "asymmetry": 0.51, "isotope": "14N", "quadrupole_coupling_size_MHz": 1.24, "highest_NQR_line_MHz": 1.09}, "N2": {"Vzz_1e21_V_per_m2": 6.58, "asymmetry": 0.34, "isotope": "14N", "quadrupole_coupling_size_MHz": 3.25, "highest_NQR_line_MHz": 2.71}}}, "ground_state": {"method": "r²SCAN", "program": "dft", "energy_above_hull_meV_per_atom": 89, "magnetic_order": "none"}, "notes_on_the_results": {"notes": ["By Löwdin's projections, Re's d orbitals hold 5.24 electrons, and dxy + dx²−y² − (dxz + dyz)/2 − dz² is +0.19, with z along the axis of Vzz. These counts move charge from anions to cations, so they compare only between sites with like neighbours, and to about 0.03 electron. A positive imbalance makes Vzz more positive, but uneven p orbitals, which aren't counted, often outweigh it.", "At N1 and N2, a coarser mesh of k-points may change the gradient by up to a quarter, or by 0.04 × 10²¹ V/m² where it is small.", "The remaining notes are on the crystal's structure and ground state.", "The ground state's bands, in r²SCAN, touch or overlap only slightly, and that functional can close a real gap."]}, "run_times": {"this_property": ["r²SCAN single point with electric field gradients, 2 runs (12 atoms, 800 eV cutoff): 25 s (864 k-points) and 51 s (1,764 k-points) on 16 vCPUs (AMD EPYC).", "r²SCAN single point (12 atoms, 864 k-points): 13 s on 16 vCPUs (AMD EPYC).", "Together these used 24 vCPU-minutes."]}}